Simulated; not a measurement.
{"material": "amorphous Si₀.₆Al₀.₄O₀.₇₂N₀.₇₂ on GaN", "family": "amorphous insulators on GaN and silicon carbide", "design": {"channel": "GaN", "host": "Si", "guest": "Al", "share": 0.4, "nitrogen": 0.5}, "what": "one cell of amorphous Si₀.₆Al₀.₄O₀.₇₂N₀.₇₂", "formula": "Al20N36O36Si30", "method": "Quenched from the melt with the learned potential PET-MAD, which also gave the vibrations, and relaxed with its cell in r²SCAN (our DFT code). The gap with vibrations is from one snapshot, so its difference from the gap at rest is noisy. A gap is at Γ. It passes over one filled level for every 20 anions, and up to as many empty ones that are spread over fewer than ten atoms. The optical permittivity is from r²SCAN in VASP.", "check_against_measurements": {"summary": "Barriers for holes were compared with 18 photoemission values from three groups, mostly of simple oxides on GaN. A change of insulator within one group's values was 0.63 eV off, against 1.03 eV for predicting no change, but among the metal oxides alone it was hardly better than predicting no change. Barriers for electrons failed the same check (1.6 eV off, no better than no change), and oxynitrides, the interface's own dipole and the other properties are unchecked.", "properties": {"barrier for holes": {"bar": "missed, with an error in a change of 0.63 eV, where 0.5 was allowed and predicting no change gives 1.03", "least_change_taken_as_resolved": "0.65 eV"}}, "failed": {"barrier for electrons": "an error in a change of 1.63 eV, against a bar of 0.50 and 1.60 for predicting no change"}}, "known_limit": "Against 12 measured cases on GaN and SiC, ten of this method's conduction edges were within about 0.8 eV, as often high as low. MgO's was about 3 eV too low, and that of an oxide of Al and Ti 1.5 eV too high. So a change in the barrier for electrons between insulators was no better than predicting none.", "caveats": ["By our own rule, a cell is partly crystallised if its cations' strongest Bragg peak is over half a perfect crystal's. Glassy ones have 0.15 to 0.4 of it, and some lie between.", "The hybrid's gaps of these glasses can miss those of real films by about 2 eV either way. Silica's is 9.9 eV against a measured 8.9 (Afanas'ev and Stesmans, 2000), and MgO's barriers on GaN are 2.3 eV for holes and 0.1 for electrons, against a measured 1.2 and 2.8 (Supardan and colleagues, 2019)."], "quench_ps": 13.8, "partly_crystallised": false, "density_g_cm3": 2.446, "optical_permittivity_zz": 2.877, "gap_ev": {"r2scan": 3.903, "hse06": 4.808, "dielectric_dependent_pbe0": 6.421, "dielectric_dependent_pbe0_with_vibrations": 6.015}, "cations": {"Al": {"anions_around": 4.2, "median_bond_angstrom": 1.858}, "Si": {"anions_around": 4.067, "median_bond_angstrom": 1.701}}, "largest_force_left_ev_angstrom": 0.042, "structure_from_learned_potential": {"lattice_angstrom": [[11.889, 0.0, 0.0], [0.0, 11.889, 0.0], [0.0, 0.0, 11.889]], "sites_fractional": [["Si", 0.8941, 0.4631, 0.5479], ["N", 0.4688, 0.2452, 0.036], ["N", 0.5506, 0.1853, 0.7273], ["O", 0.1537, 0.0303, 0.6105], ["N", 0.5305, 0.7477, 0.4795], ["O", 0.6254, 0.3923, 0.7351], ["N", 0.3, 0.1736, 0.2193], ["Si", 0.1575, 0.4869, 0.1936], ["N", 0.7258, 0.5384, 0.8217], ["O", 0.0605, 0.4828, 0.9336], ["O", 0.9879, 0.7131, 0.4651], ["N", 0.5926, 0.8742, 0.9724], ["N", 0.6406, 0.3597, 0.3653], ["N", 0.1719, 0.052, 0.8456], ["Si", 0.3349, 0.5019, 0.6547], ["N", 0.4659, 0.5113, 0.4415], ["Si", 0.4653, 0.8751, 0.4696], ["Al", 0.5974, 0.7893, 0.3387], ["Si", 0.6834, 0.9244, 0.6197], ["Si", 0.0615, 0.6041, 0.9931], ["O", 0.1301, 0.2522, 0.5925], ["Si", 0.6614, 0.5877, 0.1654], ["Si", 0.406, 0.3229, 0.9318], ["Al", 0.8835, 0.0961, 0.5494], ["Si", 0.5256, 0.3119, 0.6771], ["Si", 0.6267, 0.4415, 0.8706], ["Al", 0.624, 0.2331, 0.2888], ["O", 0.3841, 0.6404, 0.9555], ["N", 0.6319, 0.9775, 0.743], ["Al", 0.9137, 0.1421, 0.322], ["Al", 0.5156, 0.0558, 0.6566], ["Al", 0.3867, 0.7711, 0.6667], ["O", 0.7793, 0.9878, 0.542], ["O", 0.1208, 0.2506, 0.9168], ["Si", 0.8583, 0.7094, 0.123], ["Si", 0.528, 0.9955, 0.259], ["Al", 0.0083, 0.6329, 0.5894], ["N", 0.8877, 0.6705, 0.2573], ["O", 0.4883, 0.7848, 0.7788], ["O", 0.2491, 0.5141, 0.2893], ["Si", 0.2913, 0.0092, 0.5755], ["N", 0.0297, 0.4738, 0.5853], ["Al", 0.6725, 0.0459, 0.4265], ["N", 0.6743, 0.2577, 0.154], ["Si", 0.8072, 0.9337, 0.2339], ["O", 0.4068, 0.6254, 0.6193], ["Al", 0.3844, 0.7705, 0.8933], ["N", 0.8893, 0.4151, 0.4033], ["O", 0.2825, 0.7694, 0.7756], ["N", 0.1634, 0.3627, 0.1311], ["Si", 0.5206, 0.3808, 0.433], ["Al", 0.6006, 0.0927, 0.8392], ["O", 0.5478, 0.3026, 0.5441], ["Al", 0.1445, 0.2183, 0.1834], ["Al", 0.3692, 0.1757, 0.3546], ["N", 0.4774, 0.0298, 0.1257], ["O", 0.7653, 0.7322, 0.4435], ["N", 0.0111, 0.2409, 0.2693], ["O", 0.6672, 0.1269, 0.96], ["Si", 0.1538, 0.1283, 0.9669], ["O", 0.3649, 0.0533, 0.6858], ["O", 0.3984, 0.3235, 0.3843], ["Al", 0.3214, 0.4619, 0.4028], ["Si", 0.4779, 0.9511, 0.0033], ["N", 0.4828, 0.4427, 0.8903], ["O", 0.9449, 0.0955, 0.6814], ["N", 0.8093, 0.8502, 0.1158], ["O", 0.0971, 0.1137, 0.0869], ["Si", 0.6829, 0.3965, 0.1157], ["Al", 0.7979, 0.6346, 0.9201], ["O", 0.4202, 0.3998, 0.6794], ["O", 0.0119, 0.1065, 0.4588], ["O", 0.2978, 0.4153, 0.9594], ["N", 0.9284, 0.6541, 0.0106], ["O", 0.1054, 0.6842, 0.6821], ["Si", 0.1383, 0.1386, 0.512], ["O", 0.5744, 0.4884, 0.1276], ["O", 0.3666, 0.8759, 0.9879], ["Al", 0.6337, 0.8303, 0.8054], ["N", 0.6401, 0.5784, 0.5895], ["Si", 0.0133, 0.3601, 0.3387], ["N", 0.274, 0.1065, 0.4662], ["N", 0.4648, 0.8883, 0.3281], ["Si", 0.617, 0.2321, 0.0264], ["O", 0.0288, 0.4778, 0.2623], ["N", 0.7905, 0.168, 0.4282], ["O", 0.2945, 0.1162, 0.0002], ["Si", 0.8903, 0.7483, 0.3779], ["N", 0.6753, 0.3574, 0.9733], ["Si", 0.7405, 0.6843, 0.5738], ["O", 0.3554, 0.2438, 0.8355], ["N", 0.7716, 0.4878, 0.1775], ["Al", 0.1463, 0.3762, 0.9817], ["N", 0.6711, 0.9404, 0.295], ["Si", 0.7071, 0.8119, 0.0182], ["O", 0.6184, 0.6723, 0.2591], ["O", 0.1338, 0.6846, 0.907], ["N", 0.7083, 0.7929, 0.6594], ["N", 0.7178, 0.6694, 0.0594], ["N", 0.8521, 0.5955, 0.609], ["O", 0.8872, 0.878, 0.334], ["O", 0.465, 0.0392, 0.8919], ["O", 0.1274, 0.3541, 0.4139], ["Si", 0.7222, 0.4908, 0.677], ["Al", 0.3291, 0.0975, 0.8412], ["Si", 0.3634, 0.5237, 0.8951], ["Al", 0.8819, 0.5175, 0.2732], ["O", 0.858, 0.0562, 0.221], ["Al", 0.0758, 0.0726, 0.7347], ["N", 0.5679, 0.9744, 0.5306], ["N", 0.2554, 0.4623, 0.5464], ["Si", 0.3815, 0.1451, 0.1075], ["O", 0.1335, 0.5945, 0.1109], ["N", 0.7885, 0.3841, 0.5989], ["Si", 0.1881, 0.6653, 0.7849], ["Si", 0.1351, 0.3888, 0.5477], ["Al", 0.7596, 0.3241, 0.4554], ["O", 0.7571, 0.7798, 0.8872], ["N", 0.5316, 0.1203, 0.3377], ["Si", 0.5175, 0.6135, 0.5231], ["N", 0.2766, 0.547, 0.778], ["N", 0.3501, 0.8793, 0.557]]}, "structure_after_r2scan": {"lattice_angstrom": [[11.64, 0.308, -0.243], [0.308, 12.02, 0.091], [-0.243, 0.091, 11.962]], "sites_fractional": [["Si", 0.893, 0.4564, 0.5507], ["N", 0.4752, 0.246, 0.0366], ["N", 0.5558, 0.1842, 0.7253], ["O", 0.1512, 0.0413, 0.5985], ["N", 0.5255, 0.7443, 0.4773], ["O", 0.6389, 0.3839, 0.743], ["N", 0.3008, 0.1769, 0.2136], ["Si", 0.1532, 0.4778, 0.194], ["N", 0.7306, 0.532, 0.8273], ["O", 0.0653, 0.4989, 0.9221], ["O", 0.9854, 0.6965, 0.4716], ["N", 0.5878, 0.8742, 0.9673], ["N", 0.6383, 0.3605, 0.3596], ["N", 0.1755, 0.0741, 0.8311], ["Si", 0.3343, 0.5053, 0.6559], ["N", 0.4615, 0.5105, 0.4443], ["Si", 0.4621, 0.876, 0.4687], ["Al", 0.5976, 0.7842, 0.3408], ["Si", 0.6876, 0.9236, 0.6219], ["Si", 0.0656, 0.6106, 0.9939], ["O", 0.1333, 0.2433, 0.6169], ["Si", 0.6576, 0.5856, 0.1644], ["Si", 0.4114, 0.327, 0.9308], ["Al", 0.8801, 0.0984, 0.5422], ["Si", 0.5373, 0.3128, 0.6774], ["Si", 0.6361, 0.4356, 0.8748], ["Al", 0.6408, 0.2247, 0.2991], ["O", 0.3906, 0.6443, 0.9521], ["N", 0.6365, 0.9757, 0.7441], ["Al", 0.9117, 0.1404, 0.3151], ["Al", 0.5174, 0.0588, 0.6548], ["Al", 0.3779, 0.7745, 0.6643], ["O", 0.7803, 0.9887, 0.5442], ["O", 0.1158, 0.2682, 0.9034], ["Si", 0.8575, 0.7028, 0.1284], ["Si", 0.5262, 0.9951, 0.2573], ["Al", 0.0032, 0.622, 0.5985], ["N", 0.8864, 0.6609, 0.2632], ["O", 0.4863, 0.7847, 0.7749], ["O", 0.2451, 0.499, 0.2929], ["Si", 0.2889, 0.0169, 0.5704], ["N", 0.0302, 0.4647, 0.5939], ["Al", 0.6664, 0.0385, 0.4254], ["N", 0.6826, 0.253, 0.1622], ["Si", 0.8069, 0.9263, 0.2368], ["O", 0.3938, 0.6295, 0.613], ["Al", 0.3861, 0.7752, 0.8903], ["N", 0.8902, 0.4054, 0.4085], ["O", 0.2761, 0.7716, 0.7731], ["N", 0.1537, 0.3622, 0.1223], ["Si", 0.5229, 0.3813, 0.4319], ["Al", 0.6059, 0.0895, 0.8416], ["O", 0.5647, 0.3087, 0.5463], ["Al", 0.1394, 0.2179, 0.1712], ["Al", 0.372, 0.179, 0.351], ["N", 0.4766, 0.029, 0.1217], ["O", 0.7568, 0.7272, 0.4418], ["N", 0.0086, 0.2374, 0.2624], ["O", 0.674, 0.1239, 0.9636], ["Si", 0.1524, 0.1436, 0.9515], ["O", 0.3659, 0.0615, 0.6798], ["O", 0.399, 0.3219, 0.3913], ["Al", 0.3192, 0.4574, 0.4111], ["Si", 0.4725, 0.9556, 0.9983], ["N", 0.4891, 0.442, 0.8905], ["O", 0.941, 0.12, 0.6709], ["N", 0.8064, 0.8439, 0.1198], ["O", 0.0932, 0.1242, 0.0676], ["Si", 0.6838, 0.3917, 0.1236], ["Al", 0.7976, 0.6291, 0.925], ["O", 0.433, 0.4086, 0.6778], ["O", 0.006, 0.1184, 0.4529], ["O", 0.3023, 0.4229, 0.9621], ["N", 0.9288, 0.6537, 0.0163], ["O", 0.0904, 0.683, 0.6932], ["Si", 0.1377, 0.1562, 0.4997], ["O", 0.5714, 0.4888, 0.1254], ["O", 0.3608, 0.8843, 0.9771], ["Al", 0.6322, 0.8294, 0.8025], ["N", 0.6342, 0.5789, 0.597], ["Si", 0.0124, 0.3457, 0.3436], ["N", 0.2757, 0.1166, 0.4614], ["N", 0.4631, 0.8938, 0.3288], ["Si", 0.6278, 0.2288, 0.0321], ["O", 0.0335, 0.465, 0.2757], ["N", 0.7801, 0.1661, 0.4164], ["O", 0.2954, 0.1327, 0.9936], ["Si", 0.8868, 0.7375, 0.3814], ["N", 0.6844, 0.3524, 0.9824], ["Si", 0.7321, 0.6813, 0.5743], ["O", 0.3583, 0.2568, 0.8303], ["N", 0.7718, 0.4833, 0.1821], ["Al", 0.1473, 0.3854, 0.9737], ["N", 0.6709, 0.9347, 0.2958], ["Si", 0.7046, 0.8082, 0.0181], ["O", 0.6129, 0.6721, 0.2546], ["O", 0.1401, 0.6922, 0.9152], ["N", 0.7107, 0.7907, 0.6583], ["N", 0.716, 0.6664, 0.0612], ["N", 0.8477, 0.5871, 0.6113], ["O", 0.8888, 0.8655, 0.339], ["O", 0.4655, 0.046, 0.8885], ["O", 0.1215, 0.3131, 0.437], ["Si", 0.7258, 0.4883, 0.6821], ["Al", 0.3302, 0.1131, 0.8321], ["Si", 0.3692, 0.5275, 0.8973], ["Al", 0.8822, 0.5108, 0.2805], ["O", 0.8608, 0.0447, 0.2243], ["Al", 0.0831, 0.1181, 0.7152], ["N", 0.5657, 0.9724, 0.5311], ["N", 0.2526, 0.4538, 0.5505], ["Si", 0.3838, 0.1517, 0.1036], ["O", 0.1334, 0.59, 0.116], ["N", 0.789, 0.382, 0.5998], ["Si", 0.1856, 0.6701, 0.791], ["Si", 0.138, 0.3773, 0.5647], ["Al", 0.7555, 0.3228, 0.4601], ["O", 0.7547, 0.7734, 0.8894], ["N", 0.5347, 0.1192, 0.3348], ["Si", 0.5088, 0.6132, 0.5236], ["N", 0.2782, 0.5508, 0.7782], ["N", 0.3461, 0.8846, 0.554]]}, "run_times": ["r²SCAN and HSE06 on the channel's crystal in our DFT code (4 atoms): 11 s on 16 vCPUs (Intel Xeon).", "melt, quench and vibrations of the glass with PET-MAD, 6 runs (122 atoms): 2,355 to 3,455 s each on 4 vCPUs (AMD EPYC).", "r²SCAN relaxation of the glass in our DFT code, 6 runs (122 atoms): 114 to 512 s each on 16 vCPUs (AMD EPYC, Intel Xeon).", "levels of the glass in our DFT code, once with HSE06 and twice with dielectric-dependent PBE0, 6 runs (122 atoms): 150 to 488 s each on 16 vCPUs (AMD EPYC, Intel Xeon).", "melt and quench of the insulator on the channel with PET-MAD, 10 runs (312 atoms): 882 to 1,394 s each on 16 vCPUs (AMD EPYC, Intel Xeon).", "r²SCAN relaxation of the stack in our DFT code, 10 runs (402 atoms): 335 to 996 s each on 16 vCPUs (AMD EPYC, Intel Xeon)."]}